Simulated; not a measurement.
{"formula": "Ba2In", "space_group": "Pnma", "property": "electric field gradients and quadrupole couplings", "method": {"name": "r²SCAN", "program": "dft", "known_error": "In our tests on 74 crystals, none a known magnet or with a U, 83 quadrupole couplings lay typically 10% from the measured ones, but small ones can be far off, and in four salts with nearly degenerate d orbitals Fe's Mössbauer splittings were mostly 1.6 to 3 times too large."}, "notes": ["The gradients are for atoms at rest. Vzz is the tensor's principal value of largest size. A coupling is the size of eQVzz/h, for the isotope's tabulated quadrupole moment Q (Stone, IAEA, INDC(NDS)-0833, 2021). A site's number counts its element's sites in the structure's order.", "Spin–orbit coupling is left out, which can move the gradients at and beside In. In our tests it moved some heavy elements' by next to nothing, and Bi's in Bi₂Se₃ by over half.", "The gradients are those of the magnetic state, whose order, uneven filling of the orbitals or slight distortion can give a site a gradient or an asymmetry that the structure's symmetry forbids. Where it makes a site's atoms differ, the largest is given. An NQR line leaves out the hyperfine field of that order, which would split it."], "caution": "Some of these results are doubtful; see the notes after them.", "structure": {"cell": {"a": 8.241, "b": 5.926, "c": 10.975}, "sites": [["Ba", "4c", 0.0199, 0.25, 0.19], ["Ba", "4c", 0.1731, 0.25, 0.5752], ["In", "4c", 0.236, 0.25, 0.8955]], "relaxed_in": "r²SCAN", "starting_structure": "a calculated one from the Materials Project"}, "values": {"sites": {"Ba1": {"Vzz_1e21_V_per_m2": 4.57, "asymmetry": 0.62, "isotope": "137Ba", "quadrupole_coupling_size_MHz": 26.1, "highest_NQR_line_MHz": 13.9}, "Ba2": {"Vzz_1e21_V_per_m2": -3.12, "asymmetry": 0.39, "isotope": "137Ba", "quadrupole_coupling_size_MHz": 17.8, "highest_NQR_line_MHz": 9.12}, "In": {"Vzz_1e21_V_per_m2": 5.87, "asymmetry": 0.75, "Vzz_axis": "towards a neighbouring Ba", "isotope": "115In", "quadrupole_coupling_size_MHz": 110, "highest_NQR_line_MHz": 17.4}}}, "ground_state": {"method": "r²SCAN", "program": "dft", "energy_above_hull_meV_per_atom": 10, "magnetic_order": "ferromagnetic", "kind_of_order_is_decided_in_this_method": false}, "notes_on_the_results": {"notes": ["By Löwdin's projections, In's p orbital along the axis of Vzz holds 0.74 electrons, and the two across it 0.81 each on average. These counts move charge from anions to cations, so they compare only between sites with like neighbours, and to about 0.03 electron. So small an imbalance says little about the gradient.", "At Ba1 and Ba2, a coarser mesh of k-points may change the gradient by up to a quarter, or by 0.04 × 10²¹ V/m² where it is small.", "The remaining notes are on the crystal's structure and ground state.", "Learned potentials relaxed some other structures of this formula and put them higher, and DFT didn't calculate them, so one may still be lower.", "The magnetic order is undecided, since the lowest states are too close to rank with confidence. DFT often gives a metal weak moments that the real one lacks, so this one's may not be real."]}, "run_times": {"this_property": ["r²SCAN single point with electric field gradients, 2 runs (12 atoms, spin-polarised): 30 s (168 k-points) and 1.9 min (360 k-points) on 16 vCPUs (AMD EPYC).", "r²SCAN single point (12 atoms, 168 k-points, spin-polarised): 99 s on 16 vCPUs (AMD EPYC).", "Together these used 66 vCPU-minutes."]}}